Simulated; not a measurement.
{"series": "Co on In's site in different crystals, at a charge of 0, as a scatterer of heat", "what_changes": "the host, in order of its own conductivity", "about": "These values are gathered from the members' own records, and the series may have further members that aren't given here. A pair of members is compared in the methods that have both. The methods disagree on it if two put it in opposite orders, each by more than any stated margin, and it's otherwise too close to tell if one is within that margin. Signs are counted likewise. A percentage is null where the mean size is within the margin. Agreement between methods doesn't show that they're right.", "quantities": [{"quantity": "the thermal resistivity that 1e20 defects per cm³ add at 300 K, in m K/kW", "methods_and_checks": ["Each value is from VASP's force constants in that method, our T-matrix for one defect, and phono3py's Boltzmann equation, with our own sum over the three lowest branches. HSE06 and PBEsol take part of their force constants from r²SCAN, so the three aren't independent. Scattering by free carriers is left out, and for dopants that give them the measured added resistivity is typically four times r²SCAN's. For other impurities r²SCAN's is typically off by a factor of 1.6, either way. Both missed our pass mark of 1.5. Defects nearly always lower the conductivity, so the tally of signs says little here."], "members": [{"member": "In2O3", "note": "It's at 8a (0, 0, 0).", "r²SCAN": 4.2, "HSE06": 3.79, "PBEsol": 4.86}, {"member": "ordered InGaZnO4", "r²SCAN": 2.93, "HSE06": 2.72, "PBEsol": 3.34}], "agreement": {"all methods": {"on_each_member's_sign": {"agree": 2, "disagree": 0}, "on_each_pair's_order": {"agree": 1, "disagree": 0}}, "HSE06 against r²SCAN": {"on_each_member's_sign": {"agree": 2, "disagree": 0}, "on_each_pair's_order": {"agree": 1, "disagree": 0}, "mean_difference": -0.31, "mean_absolute_difference_as_percent_of_the_mean_size": 8.7, "mean_absolute_difference_in_changes_between_members_as_percent_of_their_mean_size": 15.7}, "PBEsol against r²SCAN": {"on_each_member's_sign": {"agree": 2, "disagree": 0}, "on_each_pair's_order": {"agree": 1, "disagree": 0}, "mean_difference": 0.535, "mean_absolute_difference_as_percent_of_the_mean_size": 15.0, "mean_absolute_difference_in_changes_between_members_as_percent_of_their_mean_size": 19.7}}}, {"quantity": "the fall in the conductivity, as a mean over directions, at 300 K with 1e20 defects per cm³, in per cent", "methods_and_checks": ["Each value is from VASP's force constants in that method, our T-matrix for one defect, and phono3py's Boltzmann equation, with our own sum over the three lowest branches. HSE06 and PBEsol take part of their force constants from r²SCAN, so the three aren't independent. Scattering by free carriers is left out, and for dopants that give them the measured added resistivity is typically four times r²SCAN's. For other impurities r²SCAN's is typically off by a factor of 1.6, either way. Both missed our pass mark of 1.5. Defects nearly always lower the conductivity, so the tally of signs says little here."], "members": [{"member": "In2O3", "note": "It's at 8a (0, 0, 0).", "r²SCAN": 5.1, "HSE06": 4.4, "PBEsol": 5.6}, {"member": "ordered InGaZnO4", "r²SCAN": 6.7, "HSE06": 6.5, "PBEsol": 7.2}], "agreement": {"margin": 1.0, "all methods": {"on_each_member's_sign": {"agree": 2, "disagree": 0}, "on_each_pair's_order": {"agree": 1, "disagree": 0}}, "HSE06 against r²SCAN": {"on_each_member's_sign": {"agree": 2, "disagree": 0}, "on_each_pair's_order": {"agree": 1, "disagree": 0}, "mean_difference": -0.45, "mean_absolute_difference_as_percent_of_the_mean_size": 7.6, "mean_absolute_difference_in_changes_between_members_as_percent_of_their_mean_size": 31.2}, "PBEsol against r²SCAN": {"on_each_member's_sign": {"agree": 2, "disagree": 0}, "on_each_pair's_order": {"agree": 1, "disagree": 0}, "mean_difference": 0.5, "mean_absolute_difference_as_percent_of_the_mean_size": 8.5, "mean_absolute_difference_in_changes_between_members_as_percent_of_their_mean_size": 0.0}}}, {"quantity": "the guest's mean stiffness against being moved alone, as a change in per cent from that of the atom that it replaces", "methods_and_checks": ["Each value is from VASP's force constants in that method, our T-matrix for one defect, and phono3py's Boltzmann equation, with our own sum over the three lowest branches. HSE06 and PBEsol take part of their force constants from r²SCAN, so the three aren't independent. Scattering by free carriers is left out, and for dopants that give them the measured added resistivity is typically four times r²SCAN's. For other impurities r²SCAN's is typically off by a factor of 1.6, either way. Both missed our pass mark of 1.5."], "members": [{"member": "In2O3", "note": "It's at 8a (0, 0, 0).", "r²SCAN": 29.0, "HSE06": 32.0, "PBEsol": 39.0}, {"member": "ordered InGaZnO4", "r²SCAN": 35.0, "HSE06": 37.0, "PBEsol": 47.0}], "agreement": {"margin": 2.0, "all methods": {"on_each_member's_sign": {"agree": 2, "disagree": 0}, "on_each_pair's_order": {"agree": 1, "disagree": 0}}, "HSE06 against r²SCAN": {"on_each_member's_sign": {"agree": 2, "disagree": 0}, "on_each_pair's_order": {"agree": 1, "disagree": 0}, "mean_difference": 2.5, "mean_absolute_difference_as_percent_of_the_mean_size": 7.8, "mean_absolute_difference_in_changes_between_members_as_percent_of_their_mean_size": 16.7}, "PBEsol against r²SCAN": {"on_each_member's_sign": {"agree": 2, "disagree": 0}, "on_each_pair's_order": {"agree": 1, "disagree": 0}, "mean_difference": 11.0, "mean_absolute_difference_as_percent_of_the_mean_size": 34.4, "mean_absolute_difference_in_changes_between_members_as_percent_of_their_mean_size": 33.3}}}]}